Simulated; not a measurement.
{"formula": "LaGaO3", "space_group": "Pnma", "property": "how the gap and the moments change with volume and pressure", "method": {"name": "a calculation under pressure, starting from the crystal as relaxed in r²SCAN+rVV10", "program": "our DFT code", "run_in": "r²SCAN+rVV10", "as_run": ["Our DFT code calculated the response to pressure, in r²SCAN+rVV10."], "in_general": "The crystal is held at 2% less and more volume, or 1% if its gap is narrow, with its shape and atoms relaxed, in the ground state's own method and magnetic order. The gap is that method's own, and not a hybrid's. No slope counts where the two sides differ widely, as when another band edge or spin state takes over. Our DFT code or VASP gives each cell's forces, stress, moments and levels. Our DFT code relaxes the atoms, and our own scripts do so for VASP, whose stress they correct for its cutoff. They also choose the cells and take differences."}, "notes": ["These calculations were built for searches that have targets. A number that is said to meet or count for no target, or not to be judged, is one that we don't rely on."], "caution": "Some of these results are doubtful; see the notes after them.", "structure": {"cell": {"a": 5.48, "b": 7.752, "c": 5.512}, "sites": [["La", "4c", 0.0176, 0.25, 0.4951], ["Ga", "4a", 0, 0, 0], ["O", "4c", -0.0072, 0.25, 0.9314], ["O", "8d", 0.2287, 0.5367, 0.7291]], "relaxed_in": "r²SCAN+rVV10", "starting_structure": "a measured one from the Crystallography Open Database"}, "values": {"gap's_slope_with_the_logarithm_of_the_volume_in_eV": null, "gap's_slope_with_pressure_in_meV_per_GPa": null, "least_direct_gap's_slope_with_the_logarithm_of_the_volume_in_eV": null, "growth_of_the_moments_for_1%_more_volume_in_%": null, "bulk_modulus_under_hydrostatic_pressure_in_GPa": 184}, "notes_on_the_results": {"notes": ["Our DFT code calculated the response to pressure, in r²SCAN+rVV10.", "Under pressure: with 2% less and more volume (steps of 0.02 in ln V), and the shape and atoms relaxed, the pressure changes by +3.84 and −3.51 GPa, which is a bulk modulus of 184 GPa. Each 1% of volume changes a by 0.38%, b by 0.39% and c by 0.22%.", "The r²SCAN+rVV10 gap changes by +85 meV when squeezed and by −185 meV when stretched. Those make no single slope. The squeezed side alone gives a dE/d ln V of −4.24 eV and the stretched side −9.26, and neither counts for a target.", "The least direct gap changes by +60 meV when squeezed and by −165 meV when stretched. Those make no single slope. The squeezed side alone gives a dE/d ln V of −3.02 eV and the stretched side −8.27, and neither counts for a target."]}, "run_times": {"this_calculation": ["Our DFT code, r²SCAN+rVV10 relaxation in a fixed cell, 6 runs (20 atoms, 180 k-points): from 23 s (1 step) to 58 s (5 steps) on 16 vCPUs, summing to 4.0 min.", "Our DFT code, r²SCAN+rVV10 single point with band energies, 3 runs (20 atoms, 36 k-points): from 5 s (bands at 41 k-points) to 10 s (bands at 55 k-points) on 16 vCPUs, summing to 24 s.", "Together these used 71 vCPU-minutes."]}}